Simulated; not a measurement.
{"formula": "K4LaNb5O15", "space_group": "C2/m", "property": "band gap", "method": {"name": "HSE06, without phonons or spin–orbit coupling", "program": "dft", "known_error": "In our tests HSE06 closed several narrow gaps, of up to 0.3 eV, and an optical one of 0.75 eV. A zero can also be false where the real crystal has a lower symmetry."}, "notes": ["The calculation keeps the crystal's symmetry, so it could miss a gap that needs orbitals or charges to order, or atoms to pair."], "values": {"band_gap_eV": 0.0}, "structure": {"cell": {"a": 16.997, "b": 5.675, "c": 6.94, "beta": 105.72}, "sites": [["K", "4i", 0.2011, 0, 0.7996], ["K", "4i", 0.3996, 0, 0.5955], ["La", "2a", 0, 0, 0], ["Nb", "2c", 0, 0, 0.5], ["Nb", "4i", 0.2014, 0, 0.3043], ["Nb", "4i", 0.3982, 0, 0.0985], ["O", "2b", 0, 0.5, 0], ["O", "4f", 0.25, 0.25, 0.5], ["O", "4i", 0.0977, 0, 0.3929], ["O", "4i", 0.2993, 0, 0.196], ["O", "8j", 0.0479, 0.2434, 0.7092], ["O", "8j", 0.144, 0.243, 0.0984]], "relaxed_in": "r²SCAN", "starting_structure": "a guess, made by putting other elements into another crystal's structure, and relaxing or resizing it with learned potentials"}, "ground_state": {"method": "r²SCAN", "program": "dft", "energy_above_hull_meV_per_atom": 0, "band_gap_eV": 0.0, "magnetic_order": "none"}, "notes_on_the_results": {"notes": ["The remaining notes are on the crystal's structure and ground state.", "The ground state's Fermi level lies about 0.6 eV above a gap of about 2.4 eV, with 2 electrons between them for every 25 atoms."]}, "run_times": {"this_property": ["HSE06 single point with band energies (25 atoms, 48 k-points, bands at 9 k-points): 58 s on 16 vCPUs (Intel Xeon).", "HSE06 single point (25 atoms, 48 k-points): 41 s on 16 vCPUs (Intel Xeon).", "Together these used 26 vCPU-minutes."]}}